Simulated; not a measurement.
{"formula": "SbSe2", "space_group": "C2/m", "property": "point defect", "of": {"defect": "interstitial H"}, "method": {"name": "HSE06 supercell at one k-point, with the atoms held where r²SCAN+rVV10 left them after a search in PBEsol, and corrected for its size", "program": "VASP 6.6.1, with our DFT code for the band gap and the permittivities, and pydefect 0.10.1 for the correction"}, "notes": ["Charges from +1 to −1 were calculated, in a supercell of 48 atoms whose images lie 11.3 Å apart. There, at one mean-value k-point, away from Γ, VASP relaxed 14 defect structures with PBEsol, and then, with r²SCAN+rVV10, the best at each charge that the defect held. A relaxation stops, often at its first step in the second functional, once it is predicted to gain under 4 meV more in the first or 8 meV in the second, and that gain is counted. One that runs out of steps may have up to 50 meV left. The size correction (after Kumagai and Oba) uses a static permittivity of 9 to over 200 by axis.", "Only its likeliest places were calculated, so a lower one may have been missed. Only the nearest neighbours are listed, so longer bonds may be left out.", "The remaining notes are on the crystal's structure and ground state.", "Without spin–orbit coupling, a narrow gap in r²SCAN+rVV10 of a compound of Sb, Te, Hg or Tl can be too wide as well as too narrow."], "caution": "The crystal's structure or ground state is in some doubt; see the notes after the results.", "values": {"host_band_gap_eV": 1.21, "stable_charges": [1, -1], "transition_levels": [{"charges": "+1/-1", "above_valence_band_eV": 0.66, "below_conduction_band_eV": 0.55}]}, "structure": {"cell": {"a": 11.287, "b": 4.031, "c": 7.951, "beta": 109.73}, "sites": [["Sb", "4i", 0.1056, 0, 0.3264], ["Se", "4i", 0.3463, 0, 0.3961], ["Se", "4i", 0.389, 0, 0.927]], "relaxed_in": "r²SCAN+rVV10", "starting_structure": "a calculated one from the Alexandria database"}, "ground_state": {"method": "r²SCAN+rVV10", "program": "our DFT code", "energy_above_hull_meV_per_atom": 10, "magnetic_order": "none"}, "notes_on_the_results": {"notes": ["VASP then ran HSE06 on four of the defect's structures and on the perfect cell, with the atoms held. Those are the states that were stable in r²SCAN or might become so, and the hybrid hasn't tested any other charge. The valence-band top is the perfect cell's highest level, moved by r²SCAN's step from its k-point to the true top, and the gap of 1.2 eV is HSE06's by our DFT code. These values leave out spin–orbit coupling, which narrows the ground state's gap by 0.07 eV.", "As the Fermi level rises through the gap, the defect's charge goes from +1 to −1. (+1/−1) lies 0.66 eV above the valence-band top and 0.55 eV below the conduction-band bottom. It takes more than one electron at once (negative U), and there the charge 0 lies 0.54 eV higher.", "Counting from the valence-band top, the study from r²SCAN+rVV10's energies, in the same gap, has (+1/−1) at 0.56 eV.", "At a charge of +1, it has 1 Se at 1.46 Å. At a charge of −1, it has 1 Se at 1.51 Å.", "The remaining notes are on the crystal's structure and ground state.", "The crystal lies 10 meV per atom above another structure of this formula, one built by analogy with a form of BiSe₂, in space group C2/m too but with its atoms arranged differently."], "on_the_method": {"known_error": "This sort of defect wasn't checked systematically, but donors' levels deeper than 0.1 eV were 0.3 eV from measured ones on average, and anion vacancies' 0.5 eV."}}, "run_times": {"this_property": ["Our DFT code, r²SCAN single point, 2 runs (6 atoms): 6 s (60 k-points) and 11 s (240 k-points) on 4 vCPUs (AMD EPYC).", "Our DFT code, r²SCAN single point with band energies, 5 runs (6 atoms, 60 k-points): from 6 s (bands at 11 k-points) to 11 s (bands at 114 k-points) on 4 vCPUs (AMD EPYC), summing to 42 s.", "Our DFT code, HSE06 single point with band energies (6 atoms, 108 k-points, bands at 7 k-points): 2.0 min on 16 vCPUs (AMD EPYC).", "Our DFT code, r²SCAN single point with band energies (6 atoms, 144 k-points, bands at 4 k-points): 7 s on 4 vCPUs (AMD EPYC).", "Our DFT code, r²SCAN DFPT Γ-point phonons, permittivity and Born charges with their ground state (6 atoms, 144 k-points, 450-point k-mesh for the density and further k-points of its own for the field's response): 95 s on 16 vCPUs (AMD EPYC).", "Our DFT code, r²SCAN DFPT Γ-point phonons with their ground state (6 atoms, 576 k-points): 47 s on 16 vCPUs (AMD EPYC).", "pydefect, finite-size charge corrections, 41 runs: 2 to 4 s each on 4 vCPUs (AMD EPYC), summing to 2.2 min.", "Its runs, timed or not, include those on the perfect crystal, and the semilocal search for the defect's structures."]}}